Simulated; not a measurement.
{"formula": "Mn3SnN", "space_group": "Pm-3m", "property": "optical response and colour of a metal", "method": {"name": "r²SCAN", "program": "dft", "known_error": "In our tests on 21 metals, its reflectance near 633 nm missed the measured one by 4 percentage points in the median, but by 19 to 28 in copper, TiN and AuAl₂, and in an earlier test by 38 in VN."}, "notes": ["The spectrum is that of independent particles, without local fields or spin–orbit coupling. The free electrons' damping isn't calculated, but taken as 0.1 eV. The transitions between bands are smeared by 0.1 eV, and their lifetimes, which would smooth peaks and dips, are left out.", "A reflectance is a flat surface's at normal incidence, and the colour is that of its mirror reflection in daylight. They and ε are means over polarisations. The film is free-standing and has that mean ε, and the sunlight is AM1.5G. The sphere is far smaller than the wavelength, and a value for a range is a mean over photon energy. The dip is the lowest clear local minimum from 390 to 750 nm, and its place is only rough.", "These are the figures of the magnetic order that is given, and can change much with that order. The plasma energy and colour can be far off if the moments are false. Its magnetic order, with its orbitals, has less symmetry than the structure, and so adds to any difference between polarisations. Domains, or warmth, would average that part out.", "The lowest plasmon is taken as the first energy at which ε₁ rises through zero with an ε₂ under 2, or under 5 if that zero is sharp. The strongest peak of energy loss can lie far higher. Over 8 eV ε₁ often grazes zero, so the plasmon can be many eV wide, and another zero could have counted. Its energy hasn't been tested against measurement.", "The remaining notes are on the crystal's structure and ground state.", "A non-collinear magnetic order, of which none was calculated, may be lower.", "r²SCAN can give a metal moments that are too large, or that the real one lacks, and can choose the wrong order.", "r²SCAN's large moments on Mn made several metals' volumes over 5% too large in our tests."], "caution": "The crystal's structure or ground state is in some doubt; see the notes after the results.", "values": {"unscreened_plasma_energy_of_free_electrons_eV": 2.7, "polarisation_of_plasmon_and_onset": "in the direction in which the crystal conducts best", "lowest_plasmon_eV": 15.56, "interband_onset_eV": null, "reflectance_percent": {"450 nm": 41, "550 nm": 50, "633 nm": 55, "650 nm": 55}, "permittivity_at_633_nm": {"ε1": -1.7, "ε2": 19}, "dip_in_reflectance": {"wavelength_nm": 440, "reflectance_percent": 41}, "interband_ε2": {"0.5 eV": 70, "0.75 eV": 48, "1 eV": 39, "1.25 eV": 27, "1.5 eV": 23, "2 eV": 18, "3 eV": 12, "5 eV": 6.7}, "plasmonic_quality_−ε1/ε2_at_633_nm": 0.09, "colour_CIELAB": {"L*": 76, "a*": 1, "b*": 9, "C*": 9}, "sunlight_absorbed_by_an_opaque_piece_percent": 45, "daylight_through_a_10_nm_film_percent": 29, "width_of_hyperbolic_range_eV": null, "absorption_of_a_small_sphere_in_water_um2_per_um3": {"400 to 700 nm": 17, "700 to 1350 nm": 5.4}, "mean_interband_ε2_from_800_to_2500_nm": 39}, "structure": {"cell": {"a": 4.087}, "sites": [["Mn", "3c", 0, 0.5, 0.5], ["Sn", "1a", 0, 0, 0], ["N", "1b", 0.5, 0.5, 0.5]], "relaxed_in": "r²SCAN", "starting_structure": "a calculated one from the Materials Project"}, "ground_state": {"method": "r²SCAN", "program": "dft", "energy_above_hull_meV_per_atom": 0, "magnetic_order": "antiferromagnetic", "kind_of_order_is_decided_in_this_method": false}, "notes_on_the_results": {"notes": ["The free electrons' plasma energy is 2.70 eV (2.8 at 38° from c, 2.8 at 38° from b and 2.4 at 55° from b). The plasmon is given for light polarised in the direction in which the crystal conducts best. That polarisation's ε₁ first rises through zero at 0.28 eV, but with an ε₂ of 77 that is too damped to count as a plasmon. The lowest zero that is sharp, or has little loss, is the plasmon at 15.56 eV.", "Up to 8 eV, the mean ε₂ of the transitions between bands has a local peak of 70 at 0.5 eV. For light polarised in the direction in which the crystal conducts best, the ε₂ of the transitions between bands is already over 1 at 0.3 eV, the lowest energy that is looked at, so no onset is given. A clear window, in which it stays under 1 just above the plasmon, is looked for only where the plasmon lies under 5 eV.", "At 633 nm, by axis, ε is −3.0 + 18i at 45° from b, −3.0 + 18i at 35° from a and 0.85 + 20i at 55° from a. Depending on the polarisation, the reflectance runs from 53 to 56%, a contrast of 3 points.", "The absorption of a small sphere of it in water has no strong, clear peak between 0.5 and 5 eV, but rises to 70 μm² per μm³ by 5 eV. The sphere's plasmon needs ε₁ near −3.5 and a small ε₂.", "From 1.21 eV to 1.62 eV, ε₁ is negative for one polarisation and positive for another, and that is the widest of several such stretches. But to count as hyperbolic it has to be larger in size than ε₂ in both, and no such range is 0.05 eV wide. Within that stretch it comes nearest at 1.31 eV, where ε is −3.3 + 26i at 40° from c and 3.1 + 23i at 55° from a.", "The order of its spins splits polarisations that the structure makes alike, so its contrast between polarisations and any hyperbolic range may owe something to that order, and aren't given as values.", "The remaining notes are on the crystal's structure and ground state.", "The magnetic order is undecided, since the lowest states are too close to rank with confidence.", "In its magnetic order, a distortion strains the crystal by up to 2.7%, which is averaged out in the structure that is given."]}, "run_times": {"this_property": ["r²SCAN single point with independent-particle optics (10 atoms, 9×9×9 k-mesh, 73 empty bands, spin-polarised): 14 min on 16 vCPUs (AMD EPYC)."]}}